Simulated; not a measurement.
{"formula": "In2SiSeS2", "space_group": "P-1", "property": "large polarons", "method": {"name": "r²SCAN+rVV10, by Fröhlich's model and Feynman's solution of it, from the band masses, the Born charges and the vibrations at Γ, with the response to a field in r²SCAN", "program": "dft", "known_error": "In our tests on six simple semiconductors and halides, the electrons' coupling lay within 20% of the value that follows from measurements in five (listed by Devreese, arXiv:cond-mat/0004497) and was half of it in CuCl (whose measured phonon we took from memory), and holes, edges of d or f bands and compounds of Pb, Bi or Po weren't tested."}, "notes": ["Spin–orbit coupling is left out. Where an edge is made of the levels of In or Se, other than s levels, it can change that carrier's mass severalfold, and the other values change with the mass.", "Masses are in electron masses, at the polar phonons' energy from each band edge, and α is the Fröhlich coupling. The model leaves out short-range forces, which can trap a carrier whatever its α.", "Here k is in the reciprocal vectors of the cell that is given.", "The remaining notes are on the crystal's structure and ground state.", "The gap in r²SCAN+rVV10 is typically 20 to 30% too narrow, by our tests."], "caution": "Some of these results are doubtful; see the notes after them.", "values": {"electron_frohlich_coupling": null, "electron_polaron_binding_meV": null, "electron_polaron_mass_m_e": null, "hole_frohlich_coupling": null, "hole_polaron_binding_meV": null, "hole_polaron_mass_m_e": null, "mean_longitudinal_polar_phonon_meV": null}, "structure": {"cell": {"a": 6.385, "b": 6.67, "c": 8.23, "alpha": 113.75, "beta": 93.2, "gamma": 102.16}, "sites": [["In", "2i", 0.0146, 0.3762, 0.1477], ["In", "2i", 0.2778, 0.2454, 0.6003], ["Si", "2i", 0.4501, 0.0745, 0.1806], ["Se", "2i", 0.3097, 0.7523, 0.566], ["S", "2i", 0.1277, 0.0224, 0.2253], ["S", "2i", 0.5015, 0.7538, 0.995]], "relaxed_in": "r²SCAN+rVV10", "starting_structure": "a calculated one from the Open Quantum Materials Database"}, "ground_state": {"method": "r²SCAN+rVV10", "program": "dft", "energy_above_hull_meV_per_atom": 107, "magnetic_order": "none"}, "notes_on_the_results": {"notes": ["A polar vibration is so soft that the coupling depends on small errors in the forces. The lowest polar one lies at 24 cm⁻¹, and its kinetic energy is 67% In and 23% Se. Adding (2.5 meV)² to the square of each vibration's energy changes the coupling by more than our limit of 8%.", "ε∞ is 8.67 and ε₀ is 45.0, and 1/ε∞ − 1/ε₀, as a mean over directions, is 0.0906. The longitudinal polar modes that screen most lie between 7 and 28 meV. One mean stands for them only roughly. Of all this, only ε∞ counts as a value.", "Electrons, at a point near k = (0.19, 0.01, 0.35): the conductivity mass is 0.40, and α uses ⟨√m⟩² = 0.46. Summed over the polar modes, α is 2.03, and with a mean phonon of 14 meV the length √(ħ/2mω) is 24.2 Å. The polaron is bound by 29.2 meV, and its mass is 0.65. With the band's anisotropy, the coupling is taken to add to the polaron's mass as α = 2.43 would in a round band. By direction and band, the masses run from about 0.21 to 1.1 or more, so one mass stands for them only roughly. None of these numbers for the electrons counts as a value, since they rest on that soft vibration, and since in r²SCAN+rVV10 another valley at a point near k = (−0.12, 0.4, 0.29), or a flat stretch of the band, lies within 0.05 eV of their edge, and the model leaves that out.", "Holes, at a point near k = (0.57, −0.37, 0.16): the conductivity mass is 0.71, and α uses ⟨√m⟩² = 0.82. Summed over the polar modes, α is 2.69, and with a mean phonon of 14 meV the length √(ħ/2mω) is 18.2 Å. The polaron is bound by 39.2 meV, and its mass is 1.4. With the band's anisotropy, the coupling is taken to add to the polaron's mass as α = 3.26 would in a round band. By direction and band, the masses run from about 0.41 to 2.9 or more, so one mass stands for them only roughly. Another valley at a point near k = (0.13, −0.46, 0.4), 0.08 eV further from the gap, is left out. None of these numbers for the holes counts as a value, since they rest on that soft vibration.", "With so narrow a calculated gap, ε∞ and a light band's mass can be far off, and the polarons' values with them."]}, "run_times": {"this_property": ["r²SCAN+rVV10 finite-difference Γ-point phonons with their ground state (12 atoms, 48 k-points): 5.9 min on 16 vCPUs (Intel Xeon).", "r²SCAN DFPT permittivity and Born charges with their ground state (12 atoms, 48 k-points, 180-point k-mesh for the density and further k-points of its own for the field's response): 3.1 min on 16 vCPUs (Intel Xeon).", "r²SCAN+rVV10 single point with band energies, 7 runs (12 atoms, 36 k-points): from 4 s (bands at 15 k-points) to 43 s (bands at 393 k-points) on 16 vCPUs, summing to 1.8 min.", "r²SCAN+rVV10 single point with band energies (12 atoms, 36 k-points, bands at 1 k-point): 18 s on 4 vCPUs (Intel Xeon).", "Together these used 2.9 vCPU-hours."]}}